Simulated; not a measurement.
{"material": "Ni₃Ge on β-Ga₂O₃(100)", "family": "contacts to zinc oxide and gallium oxide", "design": {"semiconductor": "beta-Ga2O3", "face": "(100)", "contact": "Ni3Ge"}, "name": "Ni₃Ge on β-Ga₂O₃(100)", "semiconductor": "beta-Ga2O3", "semiconductor_face": "(100)", "contact": "Ni3Ge", "contact_structure": "Cu₃Au type", "contact_space_group": "Pm-3m", "spin": "none, so any magnetic order is left out", "terminating_element": null, "segregated_element": null, "method": "Periodic cells of alternating semiconductor and contact, each with two interfaces and its own orientation of the contact, which takes the strain. The learned potential PET-MAD chose each cell's endings and arrangement. The DFT code then relaxed all but the semiconductor's middle in r²SCAN (PAW, 480 eV). A barrier joins r²SCAN's Fermi level to the bulk's HSE06 band edges through the electrostatic potential in that middle. It and the interface energy are means of the cell's two interfaces. The interface energy is against the bulk semiconductor and the strained contact, whose strain energy is the learned potential's, at the chemical potentials given, which are in the middle of any range that is left free, and against the pure element for any added atoms. That with no reservoir has each cell at the potentials that favour it least, of those that the two crystals allow. A relaxation has settled once its forces are under 0.12 eV/Å and the next step promises under 0.03 eV, or once they are under 0.35 eV/Å and two steps have gained under 0.03 eV.", "check_against_measurements": {"summary": "This method failed its comparison with measurements on such contacts. Against published electron barriers of 28 contacts on ZnO and β-Ga₂O₃, it was 0.57 eV off (root mean square), and 0.28 eV too low on average. The difference between two contacts was 0.75 eV off, which is worse than the 0.25 eV of predicting none, as it makes barriers vary with the metal far more than measured ones do. Compounds and interface energies are unchecked. That comparison came before the search was made to favour stoichiometric faces, and a rerun of most of its cases was still worse than predicting none. The calculated gaps of ZnO and β-Ga₂O₃ are only 2.50 and 4.19 eV, against a measured 3.35 (as quoted in Allen's thesis, University of Canterbury, 2008) and 4.88 (as quoted by Mock et al., Physical Review B 96, 245205, 2017), so hole barriers are probably too low. So these values are this method's, and aren't known to be a real contact's.", "properties": {}}, "notes": ["every interface is clean and at 0 K; the search lets the outer 3 to 4 Å of each crystal mix, which for a reactive metal can take up most or all of the contact, as that may be only 11 Å thick", "the search is short and can miss the lowest arrangement, and the barriers have no image lowering or band bending", "the k-mesh is shifted to leave out the zone's centre, so states at a band's very edge aren't sampled; a negative barrier means that the Fermi level lies in the band, and its size is rough", "in choosing the cells, any more or less O than a stoichiometric face has was priced at whichever end of the semiconductor's range of chemical potentials favours it least"], "caution": "Some of these results are doubtful; see the notes after them.", "electron_barrier_eV": 0.62, "hole_barrier_eV": 3.56, "hse06_band_gap_eV": 4.19, "interface_energy_J_per_m2": 2.05, "interface_energy_with_no_reservoir_J_per_m2": 2.25, "values_are": "means over the cells", "cells_without_a_result": 0, "barrier_standard_error_eV": 0.19, "barrier_standard_error_is": "from the 0.27 eV by which such a contact's cells usually scatter", "chemical_potentials_against_the_elements_eV": {"Ga": -2.61, "O": -1.74, "Ni": -0.16, "Ge": -0.49}, "cells": [{"contact_face": "(110)", "contact_strains_percent": [4.5, -4.3], "area_angstrom2": 70.6, "formula": "Ga64Ge24Ni64O96", "electron_barrier_eV": 0.67, "hole_barrier_eV": 3.52, "interface_energy_J_per_m2": 2.0, "k_mesh": [4, 2, 1], "largest_force_eV_per_angstrom": 0.07, "relaxation_settled": true, "thickest_mixed_layer_angstrom": 0.0, "contact_atoms": 88, "contact_atoms_over_3.6_angstrom_from_the_semiconductors": 72, "structure_from_the_learned_potential": {"lattice_angstrom": [[-6.077, 0.0, 0.0], [-3.038, -11.616, 0.0], [2.803, 5.705, 39.133]], "species": ["Ni", "Ni", "Ni", "Ni", "Ge", "Ge", "Ge", "Ge", "Ni", "Ni", "Ni", "Ni", "Ni", "Ni", "Ni", "Ni", "Ge", "Ge", "Ge", "Ge", "Ni", "Ni", "Ni", "Ni", "O", "O", "O", "O", "O", "O", "O", "O", "Ga", "Ga", "Ga", "Ga", "Ga", "Ga", "Ga", "Ga", "O", "O", "O", "O", "O", "O", "O", "O", "Ga", "Ga", "Ga", "Ga", "Ga", "Ga", "Ga", "Ga", "O", "O", "O", "O", "O", "O", "O", "O", "O", "O", "O", "O", "O", "O", "O", "O", "Ga", "Ga", "Ga", "Ga", "Ga", "Ga", "Ga", "Ga", "O", "O", "O", "O", "O", "O", "O", "O", "Ga", "Ga", "Ga", "Ga", "Ga", "Ga", "Ga", "Ga", "O", "O", "O", "O", "O", "O", "O", "O", "O", "O", "O", "O", "O", "O", "O", "O", "Ga", "Ga", "Ga", "Ga", "Ga", "Ga", "Ga", "Ga", "O", "O", "O", "O", "O", "O", "O", "O", "Ga", "Ga", "Ga", "Ga", "Ga", "Ga", "Ga", "Ga", "O", "O", "O", "O", "O", "O", "O", "O", "O", "O", "O", "O", "O", "O", "O", "O", "Ga", "Ga", "Ga", "Ga", "Ga", "Ga", "Ga", "Ga", "O", "O", "O", "O", "O", "O", "O", "O", "Ga", "Ga", "Ga", "Ga", "Ga", "Ga", "Ga", "Ga", "O", "O", "O", "O", "O", "O", "O", "O", "Ni", "Ni", "Ni", "Ni", "Ge", "Ge", "Ge", "Ge", "Ni", "Ni", "Ni", "Ni", "Ni", "Ni", "Ni", "Ni", "Ge", "Ge", "Ge", "Ge", "Ni", "Ni", "Ni", "Ni", "Ni", "Ni", "Ni", "Ni", "Ni", "Ni", "Ni", "Ni", "Ge", "Ge", "Ge", "Ge", "Ni", "Ni", "Ni", "Ni", "Ni", "Ni", "Ni", "Ni", "Ni", "Ni", "Ni", "Ni", "Ge", "Ge", "Ge", "Ge", "Ni", "Ni", "Ni", "Ni", "Ni", "Ni", "Ni", "Ni", "Ni", "Ni", "Ni", "Ni"], "cartesian_positions_angstrom": [[-5.056, -8.652, -15.922], [-7.323, -5.749, -15.909], [-3.519, -2.842, -15.918], [-8.85, -11.555, -15.902], [-3.152, -7.201, -15.844], [-5.415, -4.299, -15.781], [-6.956, -10.098, -15.761], [-1.627, -1.395, -15.755], [-7.155, -7.927, -14.569], [-3.321, -5.022, -14.576], [-5.251, -6.465, -14.569], [-1.4, -3.582, -14.561], [-4.883, -10.84, -14.557], [-3.725, -0.648, -14.556], [-5.608, -2.126, -14.547], [-2.982, -9.388, -14.548], [-3.501, -2.825, -13.569], [-5.08, -8.673, -13.552], [-8.86, -11.572, -13.518], [-7.321, -5.736, -13.5], [-3.17, -7.204, -13.428], [-5.369, -4.3, -13.272], [-1.606, -1.402, -13.23], [-7.01, -10.09, -13.217], [-4.66, -4.203, -11.102], [-7.526, -9.977, -11.086], [-1.524, -1.551, -11.076], [-4.513, -7.39, -10.965], [-4.496, -9.924, -10.954], [-1.567, -4.126, -10.945], [-4.588, -1.633, -10.94], [-7.582, -7.42, -10.92], [-3.075, -2.88, -10.796], [-6.117, -2.874, -10.771], [-6.034, -8.665, -10.75], [-3.004, -8.675, -10.737], [-7.574, -11.597, -10.08], [-4.531, -11.557, -10.07], [-4.58, -5.769, -10.062], [-1.539, -5.764, -10.028], [-6.057, -11.566, -9.05], [-3.013, -11.559, -9.042], [-3.068, -5.732, -9.021], [-6.085, -5.747, -9.017], [-3.065, -2.899, -8.893], [-6.101, -2.899, -8.878], [-6.058, -8.715, -8.858], [-3.006, -8.719, -8.85], [-4.579, -2.866, -7.833], [-1.546, -2.876, -7.834], [-4.535, -8.679, -7.818], [-7.57, -8.673, -7.802], [-3.035, -0.048, -7.055], [-6.074, -0.05, -7.054], [-3.045, -5.852, -7.044], [-6.076, -5.853, -7.044], [-1.521, -1.251, -7.011], [-4.556, -1.248, -7.003], [-4.556, -7.06, -6.988], [-7.595, -7.049, -6.989], [-4.566, -4.459, -6.893], [-4.549, -10.278, -6.894], [-1.53, -4.464, -6.893], [-7.584, -10.277, -6.888], [-3.036, -11.463, -5.067], [-6.072, -11.463, -5.066], [-6.078, -5.652, -5.063], [-3.041, -5.652, -5.062], [-3.038, -8.846, -4.931], [-6.076, -8.846, -4.931], [-6.076, -3.038, -4.931], [-3.038, -3.038, -4.931], [-7.596, -10.055, -4.864], [-4.557, -10.055, -4.864], [-4.557, -4.247, -4.864], [-1.519, -4.247, -4.864], [-6.076, -1.428, -4.054], [-3.038, -1.428, -4.054], [-6.076, -7.236, -4.054], [-3.038, -7.236, -4.054], [-4.557, -1.385, -3.02], [-1.519, -1.385, -3.02], [-4.557, -7.193, -3.02], [-7.596, -7.193, -3.02], [-7.596, -10.19, -2.931], [-4.557, -10.19, -2.931], [-4.557, -4.382, -2.931], [-1.519, -4.382, -2.931], [-6.076, -10.147, -1.897], [-3.038, -10.147, -1.897], [-3.038, -4.339, -1.897], [-6.076, -4.339, -1.897], [-4.557, -1.52, -1.087], [-1.519, -1.52, -1.087], [-4.557, -7.328, -1.087], [-7.596, -7.328, -1.087], [-3.038, -2.729, -1.02], [-6.076, -2.729, -1.02], [-3.038, -8.537, -1.02], [-6.076, -8.537, -1.02], [-3.038, -0.118, -0.913], [-6.076, -0.118, -0.913], [-3.038, -5.926, -0.913], [-6.076, -5.926, -0.913], [-4.557, -1.303, 0.913], [-1.519, -1.303, 0.913], [-4.557, -7.111, 0.913], [-7.596, -7.111, 0.913], [-7.596, -10.308, 1.02], [-4.557, -10.308, 1.02], [-4.557, -4.5, 1.02], [-1.519, -4.5, 1.02], [-6.076, -11.517, 1.087], [-3.038, -11.517, 1.087], [-3.038, -5.709, 1.087], [-6.076, -5.709, 1.087], [-4.557, -2.89, 1.897], [-1.519, -2.89, 1.897], [-4.557, -8.698, 1.897], [-7.596, -8.698, 1.897], [-3.038, -2.847, 2.931], [-6.076, -2.847, 2.931], [-3.038, -8.655, 2.931], [-6.076, -8.655, 2.931], [-3.038, -0.036, 3.02], [-6.076, -0.036, 3.02], [-3.038, -5.844, 3.02], [-6.076, -5.844, 3.02], [-4.557, -11.61, 4.054], [-7.596, -11.61, 4.054], [-1.519, -5.802, 4.054], [-4.557, -5.802, 4.054], [-3.038, -2.982, 4.864], [-6.076, -2.982, 4.864], [-3.038, -8.79, 4.864], [-6.076, -8.79, 4.864], [-1.519, -4.192, 4.931], [-4.557, -4.192, 4.931], [-7.596, -10.0, 4.931], [-4.557, -10.0, 4.931], [-1.517, -1.577, 5.063], [-4.553, -1.577, 5.064], [-7.597, -7.382, 5.068], [-4.563, -7.382, 5.067], [-3.05, -8.568, 6.888], [-6.066, -2.767, 6.893], [-6.085, -8.568, 6.894], [-3.028, -2.771, 6.894], [-6.074, -0.181, 6.99], [-3.037, -0.172, 6.992], [-3.043, -5.982, 7.006], [-6.079, -5.979, 7.014], [-1.518, -1.376, 7.044], [-4.55, -1.378, 7.046], [-7.602, -7.18, 7.055], [-4.565, -7.18, 7.056], [-3.058, -10.172, 7.8], [-6.094, -10.167, 7.818], [-3.018, -4.363, 7.834], [-6.055, -4.353, 7.835], [-7.624, -10.13, 8.848], [-4.569, -10.133, 8.856], [-1.498, -4.332, 8.883], [-4.535, -4.333, 8.891], [-1.502, -1.489, 9.018], [-4.522, -1.505, 9.023], [-7.627, -7.29, 9.045], [-4.582, -7.282, 9.051], [-6.05, -1.468, 10.035], [-3.008, -1.461, 10.062], [-6.107, -7.289, 10.075], [-3.065, -7.249, 10.084], [-7.627, -10.171, 10.735], [-4.594, -10.179, 10.747], [-1.484, -4.355, 10.779], [-4.528, -4.352, 10.79], [-3.039, -11.431, 10.931], [-6.104, -11.451, 10.953], [-3.017, -5.596, 10.945], [-6.14, -8.924, 10.955], [-6.03, -3.108, 10.949], [-3.113, -8.871, 11.084], [-6.081, -5.682, 11.081], [-2.942, -3.028, 11.104], [-3.694, -8.774, 13.22], [-6.055, -5.846, 13.235], [-2.3, -2.947, 13.262], [-4.517, -0.042, 13.43], [-6.44, -1.513, 13.502], [-7.925, -7.286, 13.517], [-5.637, -10.19, 13.546], [-4.168, -4.417, 13.57], [-2.065, -5.118, 14.545], [-5.829, -8.023, 14.55], [-7.732, -9.474, 14.551], [-3.945, -6.598, 14.554], [-3.566, -10.932, 14.564], [-2.433, -0.778, 14.567], [-4.356, -2.222, 14.571], [-6.273, -3.664, 14.561], [-6.041, -5.85, 15.751], [-3.753, -8.761, 15.76], [-2.256, -2.944, 15.773], [-4.52, -0.041, 15.845], [-4.152, -4.4, 15.917], [-7.936, -7.304, 15.899], [-6.428, -1.492, 15.904], [-5.656, -10.204, 15.918], [-3.954, -6.583, 17.072], [-5.849, -8.022, 17.072], [-6.24, -3.675, 17.073], [-2.05, -5.125, 17.067], [-2.437, -0.772, 17.082], [-4.336, -2.219, 17.084], [-7.753, -9.481, 17.075], [-3.57, -10.931, 17.079], [-7.94, -7.301, 18.357], [-4.143, -4.404, 18.364], [-6.424, -1.499, 18.354], [-5.662, -10.202, 18.364], [-3.764, -8.752, 18.288], [-6.042, -5.851, 18.287], [-2.248, -2.951, 18.292], [-4.524, -0.041, 18.314], [-2.055, -5.128, 19.563], [-3.954, -6.578, 19.566], [-4.332, -2.225, 19.567], [-6.232, -3.678, 19.563], [-3.577, -10.929, 19.562], [-2.435, -0.77, 19.565], [-5.854, -8.025, 19.566], [-7.754, -9.477, 19.568], [-6.042, -5.854, 20.774], [-2.244, -2.953, 20.766], [-4.521, -0.041, 20.778], [-3.763, -8.751, 20.768], [-7.942, -7.302, 20.843], [-4.145, -4.402, 20.841], [-6.424, -1.497, 20.816], [-5.662, -10.203, 20.836], [-6.231, -3.672, 22.057], [-2.058, -5.132, 22.058], [-2.432, -0.765, 22.048], [-4.338, -2.223, 22.05], [-7.745, -9.478, 22.056], [-3.572, -10.935, 22.045], [-3.952, -6.57, 22.059], [-5.856, -8.03, 22.063]]}, "structure_relaxed_in_r2scan": {"lattice_angstrom": [[-6.077, 0.0, 0.0], [-3.038, -11.616, 0.0], [2.814, 5.716, 39.373]], "species": ["Ni", "Ni", "Ni", "Ni", "Ge", "Ge", "Ge", "Ge", "Ni", "Ni", "Ni", "Ni", "Ni", "Ni", "Ni", "Ni", "Ge", "Ge", "Ge", "Ge", "Ni", "Ni", "Ni", "Ni", "O", "O", "O", "O", "O", "O", "O", "O", "Ga", "Ga", "Ga", "Ga", "Ga", "Ga", "Ga", "Ga", "O", "O", "O", "O", "O", "O", "O", "O", "Ga", "Ga", "Ga", "Ga", "Ga", "Ga", "Ga", "Ga", "O", "O", "O", "O", "O", "O", "O", "O", "O", "O", "O", "O", "O", "O", "O", "O", "Ga", "Ga", "Ga", "Ga", "Ga", "Ga", "Ga", "Ga", "O", "O", "O", "O", "O", "O", "O", "O", "Ga", "Ga", "Ga", "Ga", "Ga", "Ga", "Ga", "Ga", "O", "O", "O", "O", "O", "O", "O", "O", "O", "O", "O", "O", "O", "O", "O", "O", "Ga", "Ga", "Ga", "Ga", "Ga", "Ga", "Ga", "Ga", "O", "O", "O", "O", "O", "O", "O", "O", "Ga", "Ga", "Ga", "Ga", "Ga", "Ga", "Ga", "Ga", "O", "O", "O", "O", "O", "O", "O", "O", "O", "O", "O", "O", "O", "O", "O", "O", "Ga", "Ga", "Ga", "Ga", "Ga", "Ga", "Ga", "Ga", "O", "O", "O", "O", "O", "O", "O", "O", "Ga", "Ga", "Ga", "Ga", "Ga", "Ga", "Ga", "Ga", "O", "O", "O", "O", "O", "O", "O", "O", "Ni", "Ni", "Ni", "Ni", "Ge", "Ge", "Ge", "Ge", "Ni", "Ni", "Ni", "Ni", "Ni", "Ni", "Ni", "Ni", "Ge", "Ge", "Ge", "Ge", "Ni", "Ni", "Ni", "Ni", "Ni", "Ni", "Ni", "Ni", "Ni", "Ni", "Ni", "Ni", "Ge", "Ge", "Ge", "Ge", "Ni", "Ni", "Ni", "Ni", "Ni", "Ni", "Ni", "Ni", "Ni", "Ni", "Ni", "Ni", "Ge", "Ge", "Ge", "Ge", "Ni", "Ni", "Ni", "Ni", "Ni", "Ni", "Ni", "Ni", "Ni", "Ni", "Ni", "Ni"], "cartesian_positions_angstrom": [[-5.06, -8.663, -16.054], [-7.334, -5.755, -16.046], [-3.53, -2.846, -16.053], [-8.854, -11.563, -16.051], [-3.158, -7.209, -15.999], [-5.432, -4.305, -15.966], [-6.958, -10.108, -15.932], [-1.635, -1.398, -15.902], [-7.143, -7.932, -14.708], [-3.331, -5.032, -14.731], [-5.257, -6.479, -14.729], [-1.44, -3.575, -14.7], [-4.868, -10.849, -14.696], [-3.731, -0.659, -14.696], [-5.618, -2.126, -14.694], [-2.98, -9.389, -14.704], [-3.534, -2.844, -13.677], [-5.056, -8.665, -13.667], [-8.857, -11.571, -13.654], [-7.334, -5.749, -13.635], [-3.164, -7.206, -13.604], [-5.419, -4.31, -13.556], [-1.628, -1.41, -13.439], [-6.975, -10.095, -13.49], [-4.596, -4.151, -10.972], [-7.559, -9.952, -10.994], [-1.53, -1.575, -11.014], [-4.54, -7.406, -10.898], [-4.523, -9.926, -10.922], [-1.545, -4.123, -10.915], [-4.576, -1.614, -10.908], [-7.578, -7.412, -10.887], [-3.06, -2.873, -10.75], [-6.096, -2.872, -10.76], [-6.055, -8.672, -10.719], [-3.014, -8.671, -10.734], [-7.586, -11.58, -10.058], [-4.547, -11.569, -10.066], [-4.566, -5.763, -10.045], [-1.526, -5.76, -10.025], [-6.065, -11.566, -9.009], [-3.032, -11.562, -9.007], [-3.05, -5.741, -8.985], [-6.078, -5.747, -8.983], [-3.05, -2.885, -8.839], [-6.096, -2.884, -8.842], [-6.065, -8.71, -8.815], [-3.016, -8.708, -8.822], [-4.574, -2.86, -7.822], [-1.532, -2.865, -7.813], [-4.539, -8.672, -7.808], [-7.582, -8.667, -7.794], [-3.037, -0.05, -7.054], [-6.077, -0.05, -7.054], [-3.04, -5.854, -7.044], [-6.073, -5.856, -7.043], [-1.521, -1.252, -6.952], [-4.559, -1.25, -6.955], [-4.554, -7.061, -6.942], [-7.594, -7.054, -6.939], [-4.562, -4.458, -6.863], [-4.552, -10.274, -6.862], [-1.524, -4.462, -6.861], [-7.59, -10.275, -6.861], [-3.037, -11.454, -5.036], [-6.075, -11.454, -5.036], [-6.076, -5.644, -5.033], [-3.04, -5.644, -5.033], [-3.038, -8.846, -4.931], [-6.076, -8.846, -4.931], [-6.076, -3.038, -4.931], [-3.038, -3.038, -4.931], [-7.596, -10.055, -4.864], [-4.557, -10.055, -4.864], [-4.557, -4.247, -4.864], [-1.519, -4.247, -4.864], [-6.076, -1.428, -4.054], [-3.038, -1.428, -4.054], [-6.076, -7.236, -4.054], [-3.038, -7.236, -4.054], [-4.557, -1.385, -3.02], [-1.519, -1.385, -3.02], [-4.557, -7.193, -3.02], [-7.596, -7.193, -3.02], [-7.596, -10.19, -2.931], [-4.557, -10.19, -2.931], [-4.557, -4.382, -2.931], [-1.519, -4.382, -2.931], [-6.076, -10.147, -1.897], [-3.038, -10.147, -1.897], [-3.038, -4.339, -1.897], [-6.076, -4.339, -1.897], [-4.557, -1.52, -1.087], [-1.519, -1.52, -1.087], [-4.557, -7.328, -1.087], [-7.596, -7.328, -1.087], [-3.038, -2.729, -1.02], [-6.076, -2.729, -1.02], [-3.038, -8.537, -1.02], [-6.076, -8.537, -1.02], [-3.038, -0.118, -0.913], [-6.076, -0.118, -0.913], [-3.038, -5.926, -0.913], [-6.076, -5.926, -0.913], [-4.557, -1.303, 0.913], [-1.519, -1.303, 0.913], [-4.557, -7.111, 0.913], [-7.596, -7.111, 0.913], [-7.596, -10.308, 1.02], [-4.557, -10.308, 1.02], [-4.557, -4.5, 1.02], [-1.519, -4.5, 1.02], [-6.076, -11.517, 1.087], [-3.038, -11.517, 1.087], [-3.038, -5.709, 1.087], [-6.076, -5.709, 1.087], [-4.557, -2.89, 1.897], [-1.519, -2.89, 1.897], [-4.557, -8.698, 1.897], [-7.596, -8.698, 1.897], [-3.038, -2.847, 2.931], [-6.076, -2.847, 2.931], [-3.038, -8.655, 2.931], [-6.076, -8.655, 2.931], [-3.038, -0.036, 3.02], [-6.076, -0.036, 3.02], [-3.038, -5.844, 3.02], [-6.076, -5.844, 3.02], [-4.557, -11.61, 4.054], [-7.596, -11.61, 4.054], [-1.519, -5.802, 4.054], [-4.557, -5.802, 4.054], [-3.038, -2.982, 4.864], [-6.076, -2.982, 4.864], [-3.038, -8.79, 4.864], [-6.076, -8.79, 4.864], [-1.519, -4.192, 4.931], [-4.557, -4.192, 4.931], [-7.596, -10.0, 4.931], [-4.557, -10.0, 4.931], [-1.52, -1.586, 5.032], [-4.555, -1.586, 5.031], [-7.597, -7.391, 5.034], [-4.56, -7.391, 5.034], [-3.045, -8.568, 6.857], [-6.071, -2.767, 6.859], [-6.083, -8.569, 6.859], [-3.033, -2.771, 6.861], [-6.077, -0.175, 6.933], [-3.041, -0.168, 6.935], [-3.039, -5.977, 6.95], [-6.077, -5.974, 6.947], [-1.522, -1.372, 7.038], [-4.554, -1.374, 7.04], [-7.597, -7.176, 7.048], [-4.561, -7.176, 7.048], [-3.052, -10.177, 7.786], [-6.095, -10.173, 7.801], [-3.022, -4.369, 7.82], [-6.064, -4.363, 7.812], [-7.618, -10.137, 8.814], [-4.568, -10.135, 8.806], [-1.502, -4.344, 8.842], [-4.546, -4.343, 8.838], [-1.515, -1.484, 8.976], [-4.541, -1.49, 8.979], [-7.607, -7.282, 8.998], [-4.574, -7.276, 9.001], [-6.066, -1.47, 10.015], [-3.026, -1.466, 10.038], [-6.092, -7.277, 10.055], [-3.052, -7.264, 10.047], [-7.621, -10.174, 10.725], [-4.579, -10.174, 10.71], [-1.5, -4.358, 10.762], [-4.536, -4.356, 10.749], [-3.053, -11.434, 10.876], [-6.09, -11.438, 10.882], [-3.022, -5.614, 10.896], [-6.114, -8.92, 10.906], [-6.049, -3.108, 10.903], [-3.079, -8.892, 10.98], [-6.072, -5.66, 11.01], [-2.994, -3.071, 10.98], [-3.736, -8.765, 13.437], [-6.047, -5.835, 13.376], [-2.26, -2.934, 13.474], [-4.512, -0.036, 13.548], [-6.418, -1.497, 13.583], [-7.931, -7.286, 13.603], [-5.655, -10.195, 13.616], [-4.142, -4.4, 13.632], [-2.057, -5.115, 14.637], [-5.843, -8.011, 14.643], [-7.731, -9.47, 14.648], [-3.942, -6.586, 14.642], [-3.57, -10.928, 14.654], [-2.418, -0.767, 14.67], [-4.345, -2.21, 14.674], [-6.238, -3.668, 14.641], [-6.04, -5.847, 15.839], [-3.754, -8.754, 15.878], [-2.244, -2.939, 15.895], [-4.518, -0.035, 15.942], [-4.146, -4.397, 16.0], [-7.936, -7.297, 15.996], [-6.418, -1.49, 15.991], [-5.654, -10.198, 16.0], [-3.949, -6.579, 17.165], [-5.848, -8.015, 17.163], [-6.232, -3.674, 17.157], [-2.052, -5.116, 17.162], [-2.431, -0.769, 17.176], [-4.332, -2.215, 17.184], [-7.746, -9.478, 17.172], [-3.569, -10.924, 17.164], [-7.938, -7.295, 18.458], [-4.139, -4.399, 18.458], [-6.419, -1.495, 18.443], [-5.661, -10.197, 18.452], [-3.76, -8.748, 18.385], [-6.038, -5.846, 18.372], [-2.242, -2.946, 18.393], [-4.52, -0.038, 18.411], [-2.049, -5.125, 19.659], [-3.951, -6.573, 19.658], [-4.326, -2.219, 19.666], [-6.225, -3.673, 19.649], [-3.574, -10.926, 19.648], [-2.431, -0.765, 19.656], [-5.852, -8.02, 19.654], [-7.753, -9.472, 19.664], [-6.04, -5.849, 20.856], [-2.24, -2.949, 20.861], [-4.52, -0.036, 20.871], [-3.762, -8.746, 20.859], [-7.939, -7.299, 20.94], [-4.14, -4.397, 20.93], [-6.419, -1.492, 20.903], [-5.659, -10.199, 20.915], [-6.231, -3.667, 22.143], [-2.052, -5.13, 22.152], [-2.432, -0.761, 22.137], [-4.332, -2.222, 22.152], [-7.746, -9.471, 22.156], [-3.569, -10.93, 22.131], [-3.952, -6.566, 22.151], [-5.849, -8.029, 22.151]]}}, {"contact_face": "(110)", "contact_strains_percent": [5.3, -5.1], "area_angstrom2": 52.9, "formula": "Ga48Ge19Ni47O72", "electron_barrier_eV": 0.58, "hole_barrier_eV": 3.61, "interface_energy_J_per_m2": 2.1, "k_mesh": [6, 4, 1], "largest_force_eV_per_angstrom": 0.038, "relaxation_settled": true, "thickest_mixed_layer_angstrom": 0.0, "contact_atoms": 66, "contact_atoms_over_3.6_angstrom_from_the_semiconductors": 54, "structure_from_the_learned_potential": {"lattice_angstrom": [[0.0, 5.808, 0.0], [-9.115, 0.0, 0.0], [-3.095, -0.326, 39.334]], "species": ["Ni", "Ni", "Ni", "Ge", "Ge", "Ge", "Ni", "Ni", "Ni", "Ni", "Ni", "Ni", "Ge", "Ge", "Ge", "Ni", "Ni", "Ni", "O", "O", "O", "O", "O", "O", "Ga", "Ga", "Ga", "Ga", "Ga", "Ga", "O", "O", "O", "O", "O", "O", "Ga", "Ga", "Ga", "Ga", "Ga", "Ga", "O", "O", "O", "O", "O", "O", "O", "O", "O", "O", "O", "O", "Ga", "Ga", "Ga", "Ga", "Ga", "Ga", "O", "O", "O", "O", "O", "O", "Ga", "Ga", "Ga", "Ga", "Ga", "Ga", "O", "O", "O", "O", "O", "O", "O", "O", "O", "O", "O", "O", "Ga", "Ga", "Ga", "Ga", "Ga", "Ga", "O", "O", "O", "O", "O", "O", "Ga", "Ga", "Ga", "Ga", "Ga", "Ga", "O", "O", "O", "O", "O", "O", "O", "O", "O", "O", "O", "O", "Ga", "Ga", "Ga", "Ga", "Ga", "Ga", "O", "O", "O", "O", "O", "O", "Ga", "Ga", "Ga", "Ga", "Ga", "O", "Ga", "O", "O", "O", "O", "O", "Ni", "Ni", "Ge", "Ge", "Ge", "Ge", "Ni", "Ni", "Ni", "Ni", "Ni", "Ni", "Ge", "Ge", "Ni", "Ni", "Ni", "Ge", "Ni", "Ni", "Ni", "Ni", "Ni", "Ni", "Ge", "Ge", "Ge", "Ni", "Ni", "Ni", "Ni", "Ni", "Ni", "Ni", "Ni", "Ni", "Ge", "Ge", "Ge", "Ni", "Ni", "Ni", "Ni", "Ni", "Ni", "Ni", "Ni", "Ni"], "cartesian_positions_angstrom": [[-6.032, 4.652, -15.848], [-3.005, 0.759, -15.842], [-9.071, 2.717, -15.843], [-4.519, 2.704, -15.779], [-7.544, 0.79, -15.761], [-1.483, 4.636, -15.753], [-8.289, 4.697, -14.526], [-0.73, 0.753, -14.527], [-5.263, 0.788, -14.509], [-2.256, 2.714, -14.514], [-6.784, 2.719, -14.497], [-3.807, 4.603, -14.49], [-9.099, 2.731, -13.501], [-2.947, 0.741, -13.458], [-6.068, 4.672, -13.442], [-4.485, 2.656, -13.183], [-7.577, 0.822, -13.177], [-1.493, 4.638, -13.174], [-7.54, 1.533, -11.107], [-1.542, 4.309, -11.064], [-4.568, 1.683, -11.048], [-1.548, 1.722, -10.949], [-4.559, 4.214, -10.929], [-7.579, 4.134, -10.909], [-0.001, 2.923, -10.825], [-3.037, 2.987, -10.763], [-6.078, 2.904, -10.746], [-4.557, 0.059, -10.069], [-1.526, 0.093, -10.05], [-7.582, -0.022, -10.041], [0.001, 0.055, -9.039], [-3.046, 0.081, -9.027], [-6.063, 0.064, -9.021], [0.001, 2.898, -8.91], [-3.039, 2.934, -8.869], [-6.076, 2.866, -8.858], [-1.51, 2.936, -7.838], [-7.607, 2.932, -7.833], [-4.555, 2.94, -7.814], [-0.001, 5.761, -7.049], [-3.038, 5.759, -7.048], [-6.075, 5.76, -7.046], [-7.597, 4.557, -7.015], [-1.515, 4.556, -7.008], [-4.558, 4.558, -6.988], [-1.515, 1.345, -6.899], [-7.603, 1.341, -6.893], [-4.553, 1.342, -6.886], [-3.033, 0.154, -5.066], [0.0, 0.153, -5.065], [-6.08, 0.154, -5.066], [-3.038, 2.77, -4.931], [0.0, 2.77, -4.931], [-6.076, 2.77, -4.931], [-1.519, 1.561, -4.864], [-7.596, 1.561, -4.864], [-4.557, 1.561, -4.864], [-3.038, 4.38, -4.054], [0.0, 4.38, -4.054], [-6.076, 4.38, -4.054], [-1.519, 4.423, -3.02], [-7.596, 4.423, -3.02], [-4.557, 4.423, -3.02], [-1.519, 1.426, -2.931], [-7.596, 1.426, -2.931], [-4.557, 1.426, -2.931], [0.0, 1.469, -1.897], [-6.076, 1.469, -1.897], [-3.038, 1.469, -1.897], [-1.519, 4.288, -1.087], [-7.596, 4.288, -1.087], [-4.557, 4.288, -1.087], [0.0, 3.079, -1.02], [-6.076, 3.079, -1.02], [-3.038, 3.079, -1.02], [0.0, 5.69, -0.913], [-6.076, 5.69, -0.913], [-3.038, 5.69, -0.913], [-1.519, 4.504, 0.913], [-7.596, 4.504, 0.913], [-4.557, 4.504, 0.913], [-1.519, 1.308, 1.02], [-7.596, 1.308, 1.02], [-4.557, 1.308, 1.02], [0.0, 0.099, 1.087], [-6.076, 0.099, 1.087], [-3.038, 0.099, 1.087], [-1.519, 2.918, 1.897], [-7.596, 2.918, 1.897], [-4.557, 2.918, 1.897], [0.0, 2.961, 2.931], [-6.076, 2.961, 2.931], [-3.038, 2.961, 2.931], [0.0, 5.772, 3.02], [-6.076, 5.772, 3.02], [-3.038, 5.772, 3.02], [-7.596, 0.006, 4.054], [-4.557, 0.006, 4.054], [-1.519, 0.006, 4.054], [0.0, 2.826, 4.864], [-6.076, 2.826, 4.864], [-3.038, 2.826, 4.864], [-7.596, 1.616, 4.931], [-4.557, 1.616, 4.931], [-1.519, 1.616, 4.931], [-7.591, 4.233, 5.064], [-4.557, 4.231, 5.062], [-1.523, 4.231, 5.064], [-9.111, 3.049, 6.885], [-3.051, 3.039, 6.893], [-6.068, 3.045, 6.895], [-0.005, 5.63, 6.99], [-6.064, 5.643, 6.996], [-3.048, 5.635, 7.0], [-7.589, 4.444, 7.045], [-1.528, 4.433, 7.047], [-4.559, 4.431, 7.053], [-9.114, 1.449, 7.801], [-3.056, 1.445, 7.833], [-6.057, 1.454, 7.835], [-1.52, 1.494, 8.843], [-7.594, 1.464, 8.845], [-4.556, 1.476, 8.916], [-1.534, 4.309, 9.02], [-7.581, 4.342, 9.02], [-4.557, 4.326, 9.052], [-0.0, 4.35, 10.025], [-3.035, 4.36, 10.076], [-6.08, 4.331, 10.078], [-1.498, 1.443, 10.73], [-7.616, 1.461, 10.734], [-3.019, 0.198, 10.927], [-4.557, 1.45, 10.838], [-9.105, 0.179, 10.934], [-6.095, 2.696, 10.951], [-0.011, 2.725, 10.961], [-6.114, 0.133, 11.083], [-2.999, 2.756, 11.1], [-5.759, 0.483, 13.125], [-3.363, 2.364, 13.142], [-9.124, 4.311, 13.429], [-4.572, 4.322, 13.608], [-1.736, 0.678, 13.68], [-7.399, 2.148, 13.679], [-2.303, 4.32, 14.634], [-6.844, 4.328, 14.632], [-8.497, 0.378, 14.743], [-0.662, 2.457, 14.75], [-3.83, 0.482, 14.74], [-5.314, 2.356, 14.741], [-3.029, 2.41, 15.954], [-6.113, 0.424, 15.953], [-7.585, 2.376, 16.032], [-1.562, 0.459, 16.037], [-4.572, 4.322, 16.022], [-9.129, 4.32, 16.149], [-0.78, 2.368, 17.287], [-2.296, 4.315, 17.241], [-6.846, 4.325, 17.241], [-8.36, 0.464, 17.28], [-3.814, 0.452, 17.259], [-5.327, 2.381, 17.257], [-1.548, 0.447, 18.553], [-7.594, 2.385, 18.549], [-4.572, 4.32, 18.534], [-3.061, 2.388, 18.499], [-0.014, 4.321, 18.54], [-6.083, 0.445, 18.497], [-8.366, 0.451, 19.782], [-0.779, 2.384, 19.787], [-5.331, 2.381, 19.77], [-6.844, 4.323, 19.768], [-2.3, 4.319, 19.767], [-3.814, 0.45, 19.77], [-0.015, 4.32, 21.017], [-6.089, 0.446, 21.004], [-3.054, 2.383, 21.004], [-1.536, 0.448, 21.042], [-7.609, 2.387, 21.036], [-4.572, 4.318, 21.039], [-6.849, 4.311, 22.286], [-8.365, 0.454, 22.283], [-3.814, 0.44, 22.282], [-5.332, 2.384, 22.285], [-0.773, 2.378, 22.294], [-2.291, 4.326, 22.278]]}, "structure_relaxed_in_r2scan": {"lattice_angstrom": [[0.0, 5.808, 0.0], [-9.115, 0.0, 0.0], [-3.085, -0.369, 39.473]], "species": ["Ni", "Ni", "Ni", "Ge", "Ge", "Ge", "Ni", "Ni", "Ni", "Ni", "Ni", "Ni", "Ge", "Ge", "Ge", "Ni", "Ni", "Ni", "O", "O", "O", "O", "O", "O", "Ga", "Ga", "Ga", "Ga", "Ga", "Ga", "O", "O", "O", "O", "O", "O", "Ga", "Ga", "Ga", "Ga", "Ga", "Ga", "O", "O", "O", "O", "O", "O", "O", "O", "O", "O", "O", "O", "Ga", "Ga", "Ga", "Ga", "Ga", "Ga", "O", "O", "O", "O", "O", "O", "Ga", "Ga", "Ga", "Ga", "Ga", "Ga", "O", "O", "O", "O", "O", "O", "O", "O", "O", "O", "O", "O", "Ga", "Ga", "Ga", "Ga", "Ga", "Ga", "O", "O", "O", "O", "O", "O", "Ga", "Ga", "Ga", "Ga", "Ga", "Ga", "O", "O", "O", "O", "O", "O", "O", "O", "O", "O", "O", "O", "Ga", "Ga", "Ga", "Ga", "Ga", "Ga", "O", "O", "O", "O", "O", "O", "Ga", "Ga", "Ga", "Ga", "Ga", "O", "Ga", "O", "O", "O", "O", "O", "Ni", "Ni", "Ge", "Ge", "Ge", "Ge", "Ni", "Ni", "Ni", "Ni", "Ni", "Ni", "Ge", "Ge", "Ni", "Ni", "Ni", "Ge", "Ni", "Ni", "Ni", "Ni", "Ni", "Ni", "Ge", "Ge", "Ge", "Ni", "Ni", "Ni", "Ni", "Ni", "Ni", "Ni", "Ni", "Ni", "Ge", "Ge", "Ge", "Ni", "Ni", "Ni", "Ni", "Ni", "Ni", "Ni", "Ni", "Ni"], "cartesian_positions_angstrom": [[-6.047, 4.682, -15.983], [-3.007, 0.829, -15.982], [-9.085, 2.759, -15.975], [-4.525, 2.758, -15.942], [-7.558, 0.822, -15.893], [-1.497, 4.692, -15.87], [-8.314, 4.715, -14.648], [-0.737, 0.806, -14.642], [-5.276, 0.812, -14.668], [-2.249, 2.76, -14.632], [-6.808, 2.76, -14.638], [-3.779, 4.693, -14.662], [-9.092, 2.761, -13.6], [-2.98, 0.808, -13.573], [-6.061, 4.703, -13.566], [-4.518, 2.745, -13.495], [-7.562, 0.834, -13.401], [-1.501, 4.688, -13.353], [-7.566, 1.587, -11.03], [-1.535, 4.28, -11.039], [-4.555, 1.677, -10.941], [-1.542, 1.716, -10.917], [-4.564, 4.205, -10.891], [-7.579, 4.148, -10.89], [0.002, 2.925, -10.8], [-3.044, 2.972, -10.755], [-6.072, 2.899, -10.733], [-4.558, 0.045, -10.038], [-1.524, 0.069, -10.056], [-7.589, -0.002, -10.047], [-0.002, 0.048, -9.011], [-3.034, 0.063, -8.993], [-6.078, 0.05, -8.989], [0.0, 2.91, -8.872], [-3.034, 2.938, -8.84], [-6.079, 2.885, -8.827], [-1.51, 2.942, -7.827], [-7.607, 2.942, -7.823], [-4.553, 2.944, -7.813], [-0.001, 5.76, -7.052], [-3.035, 5.754, -7.048], [-6.077, 5.757, -7.046], [-7.6, 4.554, -6.96], [-1.513, 4.552, -6.956], [-4.557, 4.555, -6.949], [-1.515, 1.346, -6.87], [-7.604, 1.344, -6.867], [-4.553, 1.344, -6.863], [-3.035, 0.162, -5.038], [-0.0, 0.162, -5.036], [-6.078, 0.162, -5.039], [-3.038, 2.77, -4.931], [0.0, 2.77, -4.931], [-6.076, 2.77, -4.931], [-1.519, 1.561, -4.864], [-7.596, 1.561, -4.864], [-4.557, 1.561, -4.864], [-3.038, 4.38, -4.054], [0.0, 4.38, -4.054], [-6.076, 4.38, -4.054], [-1.519, 4.423, -3.02], [-7.596, 4.423, -3.02], [-4.557, 4.423, -3.02], [-1.519, 1.426, -2.931], [-7.596, 1.426, -2.931], [-4.557, 1.426, -2.931], [0.0, 1.469, -1.897], [-6.076, 1.469, -1.897], [-3.038, 1.469, -1.897], [-1.519, 4.288, -1.087], [-7.596, 4.288, -1.087], [-4.557, 4.288, -1.087], [0.0, 3.079, -1.02], [-6.076, 3.079, -1.02], [-3.038, 3.079, -1.02], [0.0, 5.69, -0.913], [-6.076, 5.69, -0.913], [-3.038, 5.69, -0.913], [-1.519, 4.504, 0.913], [-7.596, 4.504, 0.913], [-4.557, 4.504, 0.913], [-1.519, 1.308, 1.02], [-7.596, 1.308, 1.02], [-4.557, 1.308, 1.02], [0.0, 0.099, 1.087], [-6.076, 0.099, 1.087], [-3.038, 0.099, 1.087], [-1.519, 2.918, 1.897], [-7.596, 2.918, 1.897], [-4.557, 2.918, 1.897], [0.0, 2.961, 2.931], [-6.076, 2.961, 2.931], [-3.038, 2.961, 2.931], [0.0, 5.772, 3.02], [-6.076, 5.772, 3.02], [-3.038, 5.772, 3.02], [-7.596, 0.006, 4.054], [-4.557, 0.006, 4.054], [-1.519, 0.006, 4.054], [0.0, 2.826, 4.864], [-6.076, 2.826, 4.864], [-3.038, 2.826, 4.864], [-7.596, 1.616, 4.931], [-4.557, 1.616, 4.931], [-1.519, 1.616, 4.931], [-7.586, 4.226, 5.037], [-4.557, 4.224, 5.037], [-1.528, 4.223, 5.037], [-9.111, 3.052, 6.852], [-3.054, 3.037, 6.874], [-6.065, 3.044, 6.875], [-0.004, 5.639, 6.931], [-6.061, 5.652, 6.967], [-3.049, 5.644, 6.967], [-7.588, 4.451, 7.039], [-1.526, 4.439, 7.041], [-4.557, 4.434, 7.057], [-9.114, 1.446, 7.782], [-3.066, 1.442, 7.849], [-6.048, 1.454, 7.851], [-1.513, 1.493, 8.813], [-7.601, 1.458, 8.816], [-4.557, 1.476, 8.927], [-1.521, 4.316, 8.977], [-7.594, 4.344, 8.976], [-4.556, 4.33, 9.023], [0.0, 4.348, 10.014], [-3.023, 4.362, 10.048], [-6.091, 4.33, 10.045], [-1.495, 1.444, 10.712], [-7.619, 1.457, 10.718], [-2.996, 0.199, 10.866], [-4.556, 1.45, 10.906], [-9.109, 0.18, 10.895], [-6.117, 2.697, 10.889], [-0.006, 2.72, 10.918], [-6.155, 0.122, 11.028], [-2.958, 2.77, 11.048], [-5.678, 0.534, 13.045], [-3.442, 2.326, 13.069], [-9.132, 4.324, 13.531], [-4.578, 4.329, 13.622], [-1.756, 0.675, 13.692], [-7.386, 2.158, 13.691], [-2.326, 4.318, 14.657], [-6.825, 4.331, 14.655], [-8.463, 0.393, 14.798], [-0.686, 2.448, 14.794], [-3.857, 0.479, 14.747], [-5.288, 2.364, 14.746], [-3.025, 2.398, 15.976], [-6.121, 0.445, 15.974], [-7.585, 2.378, 16.052], [-1.563, 0.463, 16.054], [-4.575, 4.325, 16.037], [-9.133, 4.323, 16.19], [-0.777, 2.375, 17.308], [-2.292, 4.313, 17.24], [-6.857, 4.338, 17.238], [-8.373, 0.464, 17.306], [-3.818, 0.451, 17.264], [-5.33, 2.391, 17.264], [-1.558, 0.45, 18.564], [-7.59, 2.391, 18.557], [-4.573, 4.324, 18.55], [-3.067, 2.39, 18.506], [-0.016, 4.324, 18.577], [-6.081, 0.45, 18.505], [-8.361, 0.458, 19.792], [-0.785, 2.383, 19.797], [-5.332, 2.386, 19.781], [-6.84, 4.326, 19.768], [-2.307, 4.322, 19.769], [-3.817, 0.455, 19.779], [-0.023, 4.323, 21.035], [-6.086, 0.456, 21.013], [-3.056, 2.386, 21.015], [-1.542, 0.446, 21.042], [-7.612, 2.395, 21.04], [-4.569, 4.324, 21.045], [-6.839, 4.332, 22.28], [-8.381, 0.451, 22.286], [-3.811, 0.447, 22.293], [-5.331, 2.398, 22.295], [-0.778, 2.376, 22.298], [-2.301, 4.324, 22.287]]}}], "notes_on_the_results": {"notes": ["the search could add or remove atoms at the chemical potentials given, as if from a reservoir, and the interface energy includes what that gained; had the two crystals been their only source, with pure elements left over, the same cells would give 2.25 J/m², or less if those elements reacted in turn", "the valence edge is the highest level on the k-mesh, without spin–orbit coupling, so the gap and the hole barrier may be a little over this method's converged values"]}, "run_times": ["structure search with the learned potential PET-MAD, 2 runs (186 to 248 atoms): 992 to 1,335 s each on 16 vCPUs (AMD EPYC).", "r²SCAN relaxation, 2 runs (186 to 248 atoms): 597 to 988 s each on 16 vCPUs (Intel Xeon).", "r²SCAN single point (248 atoms): 3,538 s on 16 vCPUs (Intel Xeon).", "r²SCAN single point (186 atoms): 765 s on 16 vCPUs (Intel Xeon)."]}